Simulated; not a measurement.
{"formula": "C7H19CoN12", "space_group": "P-1", "property": "orbital make-up of the electronic states", "method": {"name": "r²SCAN+rVV10, with Löwdin's projections of the states", "program": "our DFT code", "known_error": "In our tests on 61 crystals, our DFT code and VASP agreed within 0.05 eV on a centre and 1 point on a share nine times in ten, but another choice of orbitals often changes a share by 10 to 60% of itself, and typically moves a centre by 0.1 eV, or by 0.3 for an early metal's d and 0.7 for a metal's p."}, "notes": ["Our DFT code projects the states on free atoms' orbitals, made orthogonal by Löwdin's method, and our own script averages over energy, so counts and shares are approximate.", "A shell's centre is the mean energy of the middle 80% of its filled states, over all its element's atoms, and its marks are the means around their 10% and 90% points. Its count includes its share of the bonds, so a formally empty shell has one too.", "What a shell has below the lowest energy that is counted, as in the 2s bands of N, O and F, is left out, so its count can be short.", "Energies are from the valence-band top, and states are counted down to −12 eV. A shell may have gaps between its marks, so its centre is a mean and needn't be a level. Weight in a distant band can pull a mark far out, and the centre too.", "The shares of the highest filled and the lowest empty state are means over any states that are degenerate with them. Those within 0.3 eV can differ, since a flatter band nearby can outweigh that state.", "The rest of the states lies in shells that aren't named, such as most elements' outer s, or in no orbital, as between the atoms. Most metals' empty p shells aren't projected on, so their neighbours' counts and shares take in part of that weight.", "The remaining notes are on the crystal's structure and ground state.", "r²SCAN makes azides too stable beside N₂. So an azide can seem stable though the real one would release energy by giving off N₂.", "In a crystal of molecules, the gap in r²SCAN+rVV10 was typically 35 to 45% narrower than by G₀W₀ in our tests."], "values": {"filled_shells": {"Co 3d": {"electrons_per_atom": 7.4, "centre_eV": -1.28, "lower_mark_eV": -4.7, "upper_mark_eV": -0.1}, "C 2p": {"electrons_per_atom": 3.0, "centre_eV": -5.46, "lower_mark_eV": -8.9, "upper_mark_eV": -3.2}, "N 2p": {"electrons_per_atom": 3.3, "centre_eV": -5.11, "lower_mark_eV": -8.3, "upper_mark_eV": -0.7}, "H 1s": {"electrons_per_atom": 0.6, "centre_eV": -5.76, "lower_mark_eV": -10.0, "upper_mark_eV": -3.1}}, "shares_within_0.3_eV_of_the_valence_band_top_percent": {"N 2p": 51, "Co 3d": 46, "C 2p": 1, "the rest": 1}, "shares_within_0.3_eV_of_the_conduction_band_bottom_percent": {"Co 3d": 51, "N 2p": 40, "H 1s": 1, "C 2p": 1, "the rest": 7}, "shares_of_the_highest_filled_state_percent": {"N 2p": 55, "Co 3d": 43, "C 2p": 1, "the rest": 1}, "shares_of_the_lowest_empty_state_percent": {"Co 3d": 51, "N 2p": 39, "H 1s": 1, "C 2p": 1, "the rest": 8}}, "structure": {"cell": {"a": 8.678, "b": 8.74, "c": 9.406, "alpha": 106.12, "beta": 90.6, "gamma": 105.97}, "sites": [["Co", "2i", 0.1307, 0.2904, 0.2718], ["C", "2i", 0.2121, 0.9701, 0.2423], ["C", "2i", 0.2974, 0.6566, 0.3812], ["C", "2i", 0.3345, 0.3101, 0.0238], ["C", "2i", 0.3402, 0.0157, 0.1416], ["C", "2i", 0.4256, 0.6408, 0.2758], ["C", "2i", 0.4358, 0.1969, 0.1983], ["C", "2i", 0.4735, 0.4839, 0.2618], ["N", "2i", 0.0086, 0.2381, 0.0791], ["N", "2i", 0.0706, 0.7199, 0.6333], ["N", "2i", 0.0811, 0.6848, 0.9379], ["N", "2i", 0.0834, 0.0478, 0.232], ["N", "2i", 0.1103, 0.2287, 0.648], ["N", "2i", 0.1456, 0.5286, 0.3138], ["N", "2i", 0.1697, 0.6152, 0.9612], ["N", "2i", 0.1743, 0.2759, 0.5546], ["N", "2i", 0.1848, 0.8402, 0.679], ["N", "2i", 0.2466, 0.328, 0.4621], ["N", "2i", 0.2973, 0.9539, 0.7177], ["N", "2i", 0.3522, 0.3212, 0.1833], ["H", "2i", -0.0009, 0.0077, 0.2988], ["H", "2i", 0.0273, -0.0052, 0.1266], ["H", "2i", 0.0584, 0.545, 0.3834], ["H", "2i", 0.1115, 0.5499, 0.2185], ["H", "2i", 0.1577, 0.8358, 0.214], ["H", "2i", 0.2641, 0.0142, 0.3579], ["H", "2i", 0.2595, 0.1878, 0.9601], ["H", "2i", 0.2784, 0.7794, 0.4065], ["H", "2i", 0.2789, 0.4019, 0.0074], ["H", "2i", 0.2875, 0.9825, 0.027], ["H", "2i", 0.3297, 0.6366, 0.4856], ["H", "2i", 0.3839, 0.6479, 0.1683], ["H", "2i", 0.4253, 0.9439, 0.1406], ["H", "2i", 0.454, 0.3309, 0.9835], ["H", "2i", 0.4174, 0.5123, 0.7967], ["H", "2i", 0.472, 0.2258, 0.3164], ["H", "2i", 0.4542, 0.7796, 0.8584], ["H", "2i", 0.4663, 0.2539, 0.6829], ["H", "2i", 0.5024, 0.4788, 0.3731]], "relaxed_in": "r²SCAN+rVV10", "starting_structure": "a measured one from the Crystallography Open Database"}, "ground_state": {"method": "r²SCAN+rVV10", "program": "our DFT code", "energy_above_hull_meV_per_atom": 235, "magnetic_order": "none"}, "notes_on_the_results": {"notes": ["The remaining notes are on the crystal's structure and ground state.", "Its volume ends 6% smaller than in the measured structure from which it began. The calculation leaves out thermal and zero-point expansion."]}, "run_times": {"this_property": ["Our DFT code, r²SCAN+rVV10 single point with density of states (78 atoms, 3×3×3 k-mesh, 7×7×7 k-mesh for the density of states): 4.4 min on 16 vCPUs (Intel Xeon)."]}}